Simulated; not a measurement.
{"film": "amorphous In–Ga–Zn oxide (In:Ga:Zn = 3:1:1)", "defect": "one added H", "method": "Plane-wave PAW DFT in VASP 6.6.1, with the potentials In_d, Ga_d_GW, Zn, O and H, at 450 eV, in a periodic amorphous cell of about 72 metal atoms, made self-consistent at the one k-point (¼, ¼, ¼). Each run begins with a rough one in PBEsol, which in a charged cell gives a BRMIX warning, as it starts from neutral atoms. Every run is a single point at a structure that r²SCAN relaxed in our DFT code, in a cell that a learned potential had quenched. A defect's structure is a minimum from a search about one site. It needn't be the lowest there, nor its charge the stable one. The cell has one defect for about 100 O, and a uniform background cancels any charge. Its O are matched to the perfect film's by the least movement, which also names any vacant site, and a distance from the defect is from the nearest of that site and its H. r²SCAN and LAK are meta-GGAs, and HSE06 is a screened hybrid. A quadrupole coupling, as NMR sees it, is C_Q = eQV_zz/h, where V_zz is the largest principal value in size of the electric field gradient at the nucleus, with the atoms at rest and no spin. η is that tensor's asymmetry, from 0 to 1, and near 1 the sign of C_Q means little. Q is 2.85783 for ²H, −25.58 for ¹⁷O, 772 for ¹¹⁵In, 107 for ⁷¹Ga and 122 for ⁶⁷Zn, in mb (Pyykkö, Mol. Phys. 116, 1328, 2018), the last good to 8%. The cores are frozen, so their polarisation is left out. The atoms described are any H, any hydroxyl's O, the nearest metal to any H on metal and, where electrons are trapped, the nearby metal or pair of metals whose spheres gain most s electrons in r²SCAN. Beside an H, those must also match the metals that hold the electrons in our DFT code. If that leaves no O or no metal, the most changed one is added, which is that within 4 Å whose 1s level the defect moves most, up or down. In, Ga and Zn count as bonded to O within 2.65, 2.35 and 2.5 Å, and to H within 2.45, 2.2 and 2.25, and H to O within 1.3.", "film's_making": "The film is modelled by 8 cubic, periodic and stoichiometric cells of 168 atoms, with no surface and no hydrogen of their own. A learned potential cooled each from a melt, at 10 K/ps from 1,900 to 700 K, at no pressure. r²SCAN relaxed the cells to zero pressure, though a cube keeps a shear stress of about 1 GPa, and aged them: it put a vacancy (neutral, and +2) or a proton at each O, or a hydride beside each metal atom, relaxed, undid that and relaxed again, and kept any form that was over 0.04 eV lower with no O–O or metal–metal bond. A wider search can still find lower ones. A sputtered or ALD film isn't made so, and its structure may differ.", "known_errors": "Against PySCF's r²SCAN with all electrons in 11 small molecules, the gradients at In, Ga and Zn were on average 10 to 12% too small with the usual potentials, and 2 to 4% with semicore ones, which free the next s and p shells. With either they were about 4% too small at O, and 3% too large at H. In four cells of amorphous InGaZnO₄, semicore potentials raised In's by 10%, Ga's by 9% and Zn's by 4%. No value here is corrected for that. In five defects' cells with the usual potentials, a cutoff of 600 eV or four k-points moved an element's in r²SCAN by under 1% on average. No larger cell was tried, and no second code has repeated a film.", "lab_check": "Against seven measured couplings of Zn, Ga and O in crystalline oxides and hydroxides, r²SCAN's median miss was 20%, which misses our bar of 15%, LAK's 20% and HSE06's 18%. r²SCAN's were 20 to 26% too small at three Ga, 43% at the one Zn, and up to 17% too large at three O. With semicore potentials, which we tried afterwards, its median miss was 18%. We found none at In or H, or in a film.", "series": "Quadrupole couplings: added H atoms in amorphous In–Ga–Zn oxide (In:Ga:Zn = 3:1:1)", "cell": {"name": "cell 3, site 118", "atoms_with_no_defect": "In42 Ga14 Zn14 O98", "side_Å": 13.0, "film's_density_g/cm³": 6.27}, "charge": "+1", "hydrogen_is": "a hydroxyl", "atoms_within_4_Å_of_the_defect_or_described_below,_by_their_numbers_in_this_cell,_xyz_in_Å": "H 168: 0.00 0.00 0.00; O 114: 0.87 0.26 0.34; O 157: -2.04 -0.83 -0.31; O 111: 0.42 -2.18 -1.23; Zn 59: -0.36 2.35 0.91; In 36: 1.94 -1.81 0.15; O 118: -1.79 1.96 -0.38; O 122: -0.86 1.08 2.34; O 160: 0.26 -2.27 1.48; Zn 65: -2.37 0.28 1.33; In 33: 1.02 0.07 2.57; O 101: 1.01 1.15 -2.31; Zn 69: -1.01 1.65 -2.05; In 41: 0.41 -0.87 -2.81; In 19: 2.58 1.37 -0.88; In 25: -1.62 -2.58 0.70; O 92: 1.37 3.00 0.19; O 84: 3.22 -0.65 -1.09; O 130: -1.49 -0.01 -3.14; O 107: 2.69 -1.08 1.98; Ga 46: -2.85 -0.74 -1.96; O 149: -2.43 -1.28 2.57", "nuclei": [{"nucleus": "²H of atom 168", "is": "a hydroxyl's H", "neighbours_(and_how_many_O_each_metal_has)": "nearest O at 0.972 and 2.22 Å; its O has In at 2.24 Å (5 O), In at 2.33 Å (6 O), In at 2.37 Å (6 O), Zn at 2.49 Å (5 O)", "C_Q_MHz": {"r²SCAN": 0.277, "LAK": 0.277, "HSE06": 0.279}, "η": {"r²SCAN": 0.03, "LAK": 0.03, "HSE06": 0.03}}, {"nucleus": "¹⁷O of atom 114", "is": "a hydroxyl's O", "neighbours_(and_how_many_O_each_metal_has)": "In at 2.24 Å (5 O), In at 2.33 Å (6 O), In at 2.37 Å (6 O), Zn at 2.49 Å (5 O); H at 0.972 Å", "from_the_defect_Å": 0.97, "in_the_perfect_film": "In at 2.24 Å (6 O), In at 2.28 Å (5 O), In at 2.32 Å (6 O), Zn at 2.32 Å (5 O), In at 2.38 Å (6 O)", "moved_from_there_Å": 0.32, "in_the_perfect_film_in_r²SCAN": {"C_Q_MHz": -2.93, "η": 0.41}, "C_Q_MHz": {"r²SCAN": -6.94, "LAK": -7.31, "HSE06": -6.89}, "η": {"r²SCAN": 0.21, "LAK": 0.19, "HSE06": 0.21}}, {"nucleus": "¹¹⁵In of atom 19", "is": "the most changed metal within 4 Å", "neighbours": "O at 2.13, 2.14, 2.17, 2.19, 2.29 and 2.37 Å; nearest metal In at 3.32 Å", "from_the_defect_Å": 3.05, "in_the_perfect_film": "O at 2.08, 2.12, 2.15, 2.21, 2.24 and 2.30 Å; nearest metal In at 3.15 Å", "moved_from_there_Å": 0.22, "in_the_perfect_film_in_r²SCAN": {"C_Q_MHz": -189, "η": 0.44}, "C_Q_MHz": {"r²SCAN": 164, "LAK": 161, "HSE06": 170}, "η": {"r²SCAN": 0.78, "LAK": 0.78, "HSE06": 0.78}}], "other_atoms_within_4_Å": {"columns": "the atom (and its neighbours), its distance from the defect in Å, C_Q in MHz in the perfect film in r²SCAN, the same here in r²SCAN, LAK and HSE06, and η here in r²SCAN", "rows": ["O 157 (InGaZn) 2.22 5.71 4.71 4.40 4.90 0.85", "O 111 (In2Ga, was In3Ga) 2.54 -3.72 4.17 3.89 4.39 0.62", "Zn 59 (5 O) 2.55 -10.8 -11.3 -11.5 -11.6 0.81", "In 36 (6 O) 2.65 86 142 141 149 0.80", "O 118 (InZn3, was InZn2) 2.68 4.94 4.81 4.58 4.94 0.20", "O 122 (InZn3) 2.71 3.07 2.06 1.97 2.14 0.32", "O 160 (In3, was In4) 2.72 3.82 4.32 3.99 4.57 0.67", "Zn 65 (5 O, was 4 O) 2.73 -9.8 7.2 7.4 7.4 0.71", "In 33 (5 O, was 6 O) 2.76 -226 -155 -155 -165 0.87", "O 101 (In2GaZn, was In2Ga) 2.77 4.06 2.86 2.70 3.01 0.48", "Zn 69 (4 O) 2.82 39.8 -26.9 -27.3 -28.1 1.00", "In 41 (5 O) 2.97 -138 251 248 263 0.26", "In 25 (5 O, was 6 O) 3.13 224 225 224 235 0.59", "O 92 (In2GaZn) 3.30 -2.42 -1.55 -1.49 -1.66 0.09", "O 84 (In3) 3.46 3.96 4.57 4.22 4.85 0.06", "O 130 (In2GaZn) 3.48 1.94 1.51 1.42 1.65 0.58", "O 107 (In2Ga) 3.51 3.46 3.78 3.50 3.93 0.55", "Ga 46 (4 O) 3.53 16.6 16.3 16.5 17.2 0.55", "O 149 (In3Zn) 3.76 2.75 -2.55 -2.40 2.69 0.96"]}, "run_times": ["r²SCAN ground state, with core levels and field gradients, in VASP, 2 runs (168 to 169 atoms): 531 to 802 s each on 16 vCPUs (AMD EPYC, Intel Xeon).", "LAK ground state, with core levels and field gradients, in VASP (169 atoms): 1,071 s on 16 vCPUs (AMD EPYC).", "HSE06 ground state, with core levels and field gradients, in VASP (169 atoms): 2,648 s on 16 vCPUs (AMD EPYC)."]}